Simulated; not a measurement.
{"formula": "BaAl(BO3)F2", "space_group": "P-62c", "property": "point defect", "of": {"defect": "Be on B's site"}, "method": {"name": "HSE06 supercell at one k-point, with the atoms held where r²SCAN left them after a search in PBEsol, and corrected for its size", "program": "VASP 6.6.1, with our DFT code for the band gap and the permittivities, and pydefect 0.10.1 for the correction"}, "notes": ["Charges from +1 to −1 were calculated, in a supercell of 64 atoms whose images lie 9.8 Å apart. There, at one mean-value k-point, away from Γ, VASP relaxed ten defect structures with PBEsol, and then, with r²SCAN, the best at each charge that the defect held. A relaxation stops, often at its first step in the second functional, once it is predicted to gain under 4 meV more in the first or 8 meV in the second, and that gain is counted. One that runs out of steps may have up to 50 meV left. The size correction (after Kumagai and Oba) uses a static permittivity of 8.7 to 9.3 by axis.", "Each charge's spin was chosen at a k-point that splits degenerate levels, and in PBEsol unless another came close there, so a higher one may be the true one. Only the nearest neighbours are listed, so longer bonds may be left out.", "The remaining notes are on the crystal's structure and ground state.", "The gap in r²SCAN is typically 20 to 30% too narrow, by our tests."], "caution": "Some of these results are doubtful; see the notes after them.", "structure": {"cell": {"a": 4.887, "c": 9.372}, "sites": [["Ba", "2a", 0, 0, 0], ["Al", "2c", "1/3", "2/3", 0.25], ["B", "2d", "2/3", "1/3", 0.25], ["O", "6h", 0.3829, 0.0555, 0.25], ["F", "4f", "1/3", "2/3", 0.0538]], "relaxed_in": "r²SCAN", "starting_structure": "a calculated one from the Materials Project"}, "values": {"host_band_gap_eV": 8.3, "stable_charges": null, "transition_levels": [{"charges": "+1/-1", "above_valence_band_eV": null, "below_conduction_band_eV": null}]}, "ground_state": {"method": "r²SCAN", "program": "our DFT code", "energy_above_hull_meV_per_atom": 0, "magnetic_order": "none"}, "notes_on_the_results": {"notes": ["VASP then ran HSE06 on three of the defect's structures and on the perfect cell, with the atoms held. Those are the states that were stable in r²SCAN or might become so, and the hybrid hasn't tested any other charge. The valence-band top is the perfect cell's highest level, moved by r²SCAN's step from its k-point to the true top, and the gap of 8.3 eV is HSE06's by our DFT code.", "The study in r²SCAN has these doubts. At a charge of +1, but for the move of the valence-band top to HSE06's, holes are bound hardly more deeply than in the perfect crystal, if at all, and may lie on the host. So that charge isn't counted. Whether a charge more positive than 0 is stable isn't known, since that turns on an energy that this method can't give. The hybrid ran only on its structures, so a level beside a charge of +1 isn't settled here either.", "As the Fermi level rises through the gap, the defect's charge seems to go from +1 to −1. (+1/−1) isn't settled, and came out 1.37 eV above the valence-band top and 6.93 eV below the conduction-band bottom. It takes more than one electron at once, but there the charge 0 lies 0.03 eV higher, so near that a negative U isn't shown.", "Counting from the valence-band top, the study from r²SCAN's energies, in the same gap, has (+1/0) at 1.37 eV; (0/−1) at 1.60 eV. Not all of that study's levels are settled.", "At a charge of −1, it has 3 O at 1.52 Å, where B had 3 O at 1.37 Å. At a charge of +1, with two unpaired electrons and 88% of the atoms' spin on three O, it has 3 O at 1.55 to 1.60 Å and 1 F at 1.59 Å, where B had 3 O at 1.37 Å, and lies 0.7 Å off the site.", "At a charge of 0, HSE06 leaves a force of 0.7 eV/Å, net of any in the perfect cell, on an atom of a localised state that misses being stable by 0.03 eV, so that state might gain up to some tenths of an eV by relaxing.", "HSE06 often makes so wide a gap too narrow, by a few tenths of an eV or, in the widest, by over 2 eV, so levels may lie further from one edge or both than is given, and one just inside the true gap may be missed."], "on_the_method": {"known_error": "Only two deep acceptors' levels were checked, which were 0.06 and 0.13 eV deeper than measured."}}, "run_times": {"this_property": ["Our DFT code, r²SCAN single point (16 atoms, 75 k-points): 14 s on 4 vCPUs (Intel Xeon).", "Our DFT code, HSE06 single point with band energies (16 atoms, 32 k-points, bands at 2 k-points): 30 s on 16 vCPUs (Intel Xeon).", "Our DFT code, r²SCAN single point with band energies (16 atoms, 108 k-points, bands at 4 k-points): 19 s on 4 vCPUs (Intel Xeon).", "Our DFT code, r²SCAN DFPT Γ-point phonons, permittivity and Born charges with their ground state (16 atoms, 75 k-points, further k-points of its own for the field's response): 27 s on 16 vCPUs (AMD EPYC).", "pydefect, finite-size charge corrections, 11 runs: 1 to 3 s each on 4 vCPUs (AMD EPYC), summing to 23 s.", "Its runs, timed or not, include those on the perfect crystal, and the semilocal search for the defect's structures."]}}